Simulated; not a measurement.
{"formula": "K2NaVF6", "space_group": "R-3m", "property": "Bader charges", "method": {"name": "r²SCAN+U (U = 1 eV on V), with Bader's analysis of the density", "program": "our DFT code", "known_error": "In our tests on over 100 crystals, our DFT code's and VASP's mean charges of an element differed by 0.01 e in the median, and by about 0.3 e at most, in perchlorates, where our DFT code's match a calculation with all the electrons."}, "notes": ["A Bader charge is not an oxidation state: in a salt it's usually smaller, and in an alloy it also counts how the atoms share the space.", "Our own script averages the atoms' charges, and gives any maximum of the density on a bond between two like atoms of a non-metal or metalloid to those atoms.", "The remaining notes are on the crystal's structure and ground state.", "In our tests on five chlorides and bromides, the gap in r²SCAN with a U was up to 1.5 eV too narrow. We have tested no fluoride, whose gap may be several eV too narrow.", "r²SCAN+U can choose the wrong magnetic order, or give one to a crystal that really has none.", "With a U, an order of the d orbitals can distort a crystal far more than it really does."], "caution": "The crystal's structure or ground state is in some doubt; see the notes after the results.", "values": {"mean_charges_e": {"K": 0.9, "Na": 0.9, "V": 2.11, "F": -0.8}, "mean_basin_volumes_Å3": {"K": 19.0, "Na": 7.3, "V": 7.6, "F": 15.0}}, "structure": {"cell": {"a": 5.854, "c": 14.425}, "sites": [["K", "6c", 0, 0, 0.2488], ["Na", "3a", 0, 0, 0], ["V", "3b", 0, 0, 0.5], ["F", "18h", 0.1559, 0.8441, 0.5778]], "relaxed_in": "r²SCAN+U (U = 1 eV on V)", "starting_structure": "a calculated one from the Materials Project"}, "ground_state": {"method": "r²SCAN+U", "program": "our DFT code", "energy_above_hull_meV_per_atom": 0, "magnetic_order": "ferromagnetic", "kind_of_order_is_decided_in_this_method": false}, "notes_on_the_results": {"notes": ["The remaining notes are on the crystal's structure and ground state.", "The crystal's structure is within 0.1 Å of space group Fm-3m.", "The crystal's relaxation began in space group Fm-3m with 10 atoms in the primitive cell, and didn't keep that symmetry.", "The magnetic order is undecided, since the lowest states are too close to rank with confidence.", "The gap depends on the order: in r²SCAN+U and on the same k-points, another state, with opposed spins and no net moment, has a gap that is 0.08 eV wider."]}, "run_times": {"this_property": ["Our DFT code, r²SCAN+U single point with Bader charges (10 atoms, 400 k-points, spin-polarised): 29 s on 4 vCPUs (AMD EPYC)."]}}